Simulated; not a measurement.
{"formula": "Ba2TiSnO6", "space_group": "Fm-3m", "property": "spin–orbit splittings at the band edges", "method": {"name": "r²SCAN with spin–orbit coupling", "program": "dft", "known_error": "In our tests on 11 semiconductors with no atom heavier than tellurium, r²SCAN's split-off energies were typically 5% under the measured ones (in Carrier and Wei, arXiv:cond-mat/0403409), while its gaps are usually too narrow, and its spin splittings have had only one test against measurement (Sakano et al., arXiv:1205.3005)."}, "notes": ["The bands, and so the gap, were made self-consistent with spin–orbit coupling, with no atom moved.", "The crystal has an inversion, which with time reversal keeps every level twofold, so no band's spins are split.", "The remaining notes are on the crystal's structure and ground state.", "In a wide-gap oxide of Ti, V, Nb, Ta, Mo or W, the gap in r²SCAN is typically 0 to 15% below the measured edge of absorption, by our tests."], "values": {"r²SCAN_gap_without_the_coupling_eV": 3.41, "r²SCAN_gap_with_the_coupling_eV": 3.41, "valence_top_at": "Γ", "conduction_bottom_at": "X", "valence_split_off_energy_eV": 0.018, "valence_spin_splitting_meV": 0, "valence_spin_splitting_coefficient_α_eV_Å": 0, "conduction_spin_splitting_meV": 0, "conduction_spin_splitting_coefficient_α_eV_Å": 0}, "structure": {"cell": {"a": 8.124}, "sites": [["Ba", "8c", 0.25, 0.25, 0.25], ["Ti", "4a", 0, 0, 0], ["Sn", "4b", 0.5, 0.5, 0.5], ["O", "24e", 0.2441, 0, 0]], "relaxed_in": "r²SCAN", "starting_structure": "a calculated one from the Alexandria database"}, "ground_state": {"method": "r²SCAN", "program": "dft", "energy_above_hull_meV_per_atom": 0, "magnetic_order": "none"}, "notes_on_the_results": {"notes": ["Without the coupling, the valence edge at Γ is a threefold level. With it, the edge there is fourfold, counting spins, and a twofold level lies 18 meV lower, which is the split-off energy.", "Without the coupling, the conduction edge isn't a threefold level that lies clear of the other bands, so it gets no split-off energy."]}, "run_times": {"this_property": ["r²SCAN+SOC single point with band energies (10 atoms, 4×4×4 k-mesh, with a search for the band edges over many further k-points): 7 s on 16 vCPUs (AMD EPYC)."]}}